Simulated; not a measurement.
{"formula": "LuBiCd2O6", "space_group": "R-3", "property": "orbital make-up of the electronic states", "method": {"name": "r²SCAN, with Löwdin's projections of the states", "program": "our DFT code", "known_error": "In our tests on 61 crystals, our DFT code and VASP agreed within 0.05 eV on a centre and 1 point on a share nine times in ten, but another choice of orbitals often changes a share by 10 to 60% of itself, and typically moves a centre by 0.1 eV, or by 0.3 for an early metal's d and 0.7 for a metal's p."}, "notes": ["Our DFT code projects the states on free atoms' orbitals, made orthogonal by Löwdin's method, and our own script averages over energy, so counts and shares are approximate.", "A shell's centre is the mean energy of the middle 80% of its filled states, over all its element's atoms, and its marks are the means around their 10% and 90% points. Its count includes its share of the bonds, so a formally empty shell has one too.", "What a shell has below the lowest energy that is counted, as in the 2s bands of N, O and F, is left out, so its count can be short.", "In our tests against measurement (in arXiv:1505.05245 and arXiv:2007.11150), r²SCAN put the d states of Zn and Cd 1.6 to 3.2 eV too high.", "Energies are from the valence-band top, and states are counted down to −12 eV, or −17 for Bi 6s and Cd 4d. A shell may have gaps between its marks, so its centre is a mean and needn't be a level. Weight in a distant band can pull a mark far out, and the centre too.", "The shares of the highest filled and the lowest empty state are means over any states that are degenerate with them. Those within 0.3 eV can differ, since a flatter band nearby can outweigh that state.", "The d shell of Lu is wide enough to take in part of the neighbours' states, so its weight in the filled states can be too high.", "r²SCAN puts Lu's filled 4f levels too high, so their centre is too shallow, and their share of the highest filled states can be too high.", "These states are calculated without spin–orbit coupling, which would split Bi 6p and Lu 4f.", "The remaining notes are on the crystal's structure and ground state.", "The gap of an oxide of Zn, Cd, In or tetravalent Sn in r²SCAN is often half the real one.", "With spin–orbit coupling a gap in r²SCAN is usually too narrow, so it needn't be nearer the real one than the gap without."], "caution": "Some of these results are doubtful; see the notes after them.", "structure": {"cell": {"a": 5.702, "c": 14.516}, "sites": [["Lu", "3a", 0, 0, 0], ["Bi", "3b", 0, 0, 0.5], ["Cd", "6c", 0, 0, 0.2706], ["O", "18f", 0.0196, 0.3909, 0.2527]], "relaxed_in": "r²SCAN", "starting_structure": "a calculated one, made by putting other elements into a structure from the Materials Project or the Crystallography Open Database and relaxing it with the learned potential PET-OMat"}, "values": {"filled_shells": {"Lu 5d": {"electrons_per_atom": 1.3, "centre_eV": -2.59, "lower_mark_eV": -4.9, "upper_mark_eV": -0.9}, "Lu 4f": {"electrons_per_atom": 14.0, "centre_eV": -1.44, "lower_mark_eV": -1.8, "upper_mark_eV": -0.8}, "Bi 6s": {"electrons_per_atom": 1.0, "centre_eV": -8.56, "lower_mark_eV": -8.7, "upper_mark_eV": -6.8}, "Bi 6p": {"electrons_per_atom": 1.1, "centre_eV": -3.75, "lower_mark_eV": -5.5, "upper_mark_eV": -2.2}, "Cd 4d": {"electrons_per_atom": 9.9, "centre_eV": -6.3, "lower_mark_eV": -6.6, "upper_mark_eV": -5.0}, "O 2p": {"electrons_per_atom": 5.1, "centre_eV": -1.73, "lower_mark_eV": -4.6, "upper_mark_eV": -0.3}}, "shares_within_0.3_eV_of_the_valence_band_top_percent": {"O 2p": 84, "Lu 4f": 11, "Cd 4d": 3, "the rest": 2}, "shares_within_0.3_eV_of_the_conduction_band_bottom_percent": {"O 2p": 30, "Bi 6s": 15, "the rest": 55}, "shares_of_the_highest_filled_state_percent": {"O 2p": 93, "Cd 4d": 6, "the rest": 1}, "shares_of_the_lowest_empty_state_percent": {"O 2p": 24, "Bi 6s": 15, "the rest": 61}}, "ground_state": {"method": "r²SCAN", "program": "our DFT code", "energy_above_hull_meV_per_atom": 14, "magnetic_order": "none"}, "notes_on_the_results": {"notes": ["The rest of the states lies in shells that aren't named, such as most elements' outer s, or in no orbital, as between the atoms. At the conduction-band bottom it is so large that the named shells are a poor description. Most metals' empty p shells aren't projected on, so their neighbours' counts and shares take in part of that weight.", "The remaining notes are on the crystal's structure and ground state.", "The crystal lies 14 meV per atom above another structure of this formula, one built by analogy with a form of Ca₂LuBiO₆, in space group P2_1/c."]}, "run_times": {"this_property": ["Our DFT code, r²SCAN single point with density of states (10 atoms, 6×6×6 k-mesh, 12×12×12 k-mesh for the density of states): 20 s on 16 vCPUs (Intel Xeon)."]}}